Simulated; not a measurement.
{"formula": "Rb2NpO4", "space_group": "I4/mmm", "property": "Mössbauer parameters", "of": {"nucleus": "237Np"}, "method": {"name": "r²SCAN", "program": "dft", "known_error": "In our tests its isomer shifts missed 6 measured ones by 6 mm/s on average, of a range of 92."}, "notes": ["The parameters are for atoms at rest. They are calculated with harder PAW data than usual. Velocities are for the γ ray of 59.54 keV. They are calculated without the U, on the structure and in the magnetic order that r²SCAN+U gave. The coupling is eQVzz, for the ground level's tabulated quadrupole moment Q of +3886 mb (Stone, IAEA, INDC(NDS)-0833, 2021).", "The isomer shift is against NpAl₂, from the density at the nucleus by a straight line that is fitted to the measured shifts of 6 sites. So few sites, of which only one is in a metal, make the known error itself unsure. The one of Np(VI) was missed by 16 mm/s when it was left out of the fit. We haven't compared this nucleus's calculated couplings with measured ones.", "Spin–orbit coupling is left out, which can move the gradients at and beside Np. In our tests it moved some heavy elements' by next to nothing, and Bi's in Bi₂Se₃ by over half.", "The gradients are those of the magnetic state, whose order, uneven filling of the orbitals or slight distortion can give a site a gradient or an asymmetry that the structure's symmetry forbids.", "The line was fitted to shifts from −57 to +35 mm/s, so one outside that range may be further off.", "The remaining notes are on the crystal's structure and ground state.", "The ground state's moments on neptunium are the spins alone, without the orbital moments that spin–orbit coupling brings. The real moments on neptunium, and their order, may be quite different, or they may vanish.", "With spin–orbit coupling a gap in r²SCAN+U is usually too narrow, so it needn't be nearer the real one than the gap without.", "r²SCAN+U can choose the wrong magnetic order, or give one to a crystal that really has none."], "caution": "The crystal's structure or ground state is in some doubt; see the notes after the results.", "values": {"sites": {"Np": {"isomer_shift_mm_per_s": -59, "quadrupole_coupling_mm_per_s": null}}}, "structure": {"cell": {"a": 4.339, "c": 13.855}, "sites": [["Rb", "4e", 0, 0, 0.3479], ["Np", "2a", 0, 0, 0], ["O", "4c", 0, 0.5, 0], ["O", "4e", 0, 0, 0.1374]], "relaxed_in": "r²SCAN+U (U = 1 eV on Np)", "starting_structure": "a calculated one from the Materials Project"}, "ground_state": {"method": "r²SCAN+U", "program": "dft", "energy_above_hull_meV_per_atom": 0, "magnetic_order": "antiferromagnetic"}, "notes_on_the_results": {"notes": ["At Np the calculation gives a quadrupole coupling eQVzz of +94.55 mm/s, from Vzz = +48.3 along c (towards a neighbouring O) and η = 0, with Vzz in 10²¹ V/m².", "No quadrupole coupling is given as a value, since the f shell may be partly filled, and this calculation can't be relied on for which of its orbitals are filled.", "No hyperfine field is given, since at Np it usually comes mostly from the 5f electrons' orbital moment, which needs spin–orbit coupling.", "The remaining notes are on the crystal's structure and ground state.", "The electrons with a U may settle in several states, and this is the lowest that a search found in this cell."]}, "run_times": {"this_property": ["r²SCAN single point (14 atoms, 36 k-points, spin-polarised): 17 s on 4 vCPUs (AMD EPYC).", "r²SCAN single point (14 atoms, 144 k-points, spin-polarised): 15 s on 16 vCPUs (AMD EPYC).", "r²SCAN single point with electric field gradients (14 atoms, 144 k-points, spin-polarised, 800 eV cutoff): 22 s on 16 vCPUs (AMD EPYC).", "Together these used 11 vCPU-minutes."]}}